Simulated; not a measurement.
{"formula": "YTa6Cl18", "space_group": "R-3", "property": "electric field gradients and quadrupole couplings", "method": {"name": "r²SCAN+rVV10", "program": "dft", "known_error": "In our tests on 74 crystals, none a known magnet or with a U, 83 quadrupole couplings lay typically 10% from the measured ones, but small ones can be far off, and in four salts with nearly degenerate d orbitals Fe's Mössbauer splittings were mostly 1.6 to 3 times too large."}, "notes": ["The gradients are for atoms at rest. Vzz is the tensor's principal value of largest size. A coupling is the size of eQVzz/h, for the isotope's tabulated quadrupole moment Q (Stone, IAEA, INDC(NDS)-0833, 2021). A site's number counts its element's sites in the structure's order.", "Spin–orbit coupling is left out, which can move the gradients at and beside Ta. In our tests it moved some heavy elements' by next to nothing, and Bi's in Bi₂Se₃ by over half.", "The gradients are those of the magnetic state, whose order, uneven filling of the orbitals or slight distortion can give a site a gradient or an asymmetry that the structure's symmetry forbids. Where it makes a site's atoms differ, the largest is given. An NQR line leaves out the hyperfine field of that order, which would split it.", "The remaining notes are on the crystal's structure and ground state.", "r²SCAN+rVV10 can choose the wrong magnetic order, or give one to a crystal that really has none."], "caution": "The crystal's structure or ground state is in some doubt; see the notes after the results.", "values": {"sites": {"Y": {"Vzz_1e21_V_per_m2": -0.82, "asymmetry": 0.0}, "Ta": {"Vzz_1e21_V_per_m2": -16.0, "asymmetry": 0.01, "isotope": "181Ta", "quadrupole_coupling_size_MHz": 1223, "highest_NQR_line_MHz": 262}, "Cl1": {"Vzz_1e21_V_per_m2": 11.0, "asymmetry": 0.3, "Vzz_axis": "towards a neighbouring Ta", "isotope": "35Cl", "quadrupole_coupling_size_MHz": 21.7, "highest_NQR_line_MHz": 11.0}, "Cl2": {"Vzz_1e21_V_per_m2": -8.28, "asymmetry": 0.57, "Vzz_axis": "at 90° to its shortest bond (to Ta)", "isotope": "35Cl", "quadrupole_coupling_size_MHz": 16.4, "highest_NQR_line_MHz": 8.61}, "Cl3": {"Vzz_1e21_V_per_m2": -8.32, "asymmetry": 0.59, "Vzz_axis": "at 89° to its shortest bond (to Ta)", "isotope": "35Cl", "quadrupole_coupling_size_MHz": 16.4, "highest_NQR_line_MHz": 8.69}}}, "structure": {"cell": {"a": 9.226, "c": 25.247}, "sites": [["Y", "3a", 0, 0, 0], ["Ta", "18f", 0.0402, 0.1984, 0.547], ["Cl", "18f", 0.032, 0.2488, 0.9398], ["Cl", "18f", 0.047, 0.233, 0.3896], ["Cl", "18f", 0.0552, 0.247, 0.1673]], "relaxed_in": "r²SCAN+rVV10", "starting_structure": "a guess, made by putting other elements into another crystal's structure, and relaxing or resizing it with learned potentials"}, "ground_state": {"method": "r²SCAN+rVV10", "program": "dft", "energy_above_hull_meV_per_atom": 0, "magnetic_order": "ferromagnetic", "kind_of_order_is_decided_in_this_method": false}, "notes_on_the_results": {"notes": ["By Löwdin's projections, Cl1's p orbital along the axis of Vzz holds 1.72 electrons, and the two across it 1.89 each on average; Cl2's p orbital along the axis of Vzz holds 1.85 electrons, and the two across it 1.71 each on average; Cl3's p orbital along the axis of Vzz holds 1.85 electrons, and the two across it 1.71 each on average. These counts move charge from anions to cations, so they compare only between sites with like neighbours, and to about 0.03 electron. In our tests an imbalance of under 0.2 electron followed the gradient poorly.", "The remaining notes are on the crystal's structure and ground state.", "In r²SCAN+rVV10, a gap as narrow as this crystal's is often half the real one, or less."]}, "run_times": {"this_property": ["r²SCAN+rVV10 single point with electric field gradients (25 atoms, 4×4×4 k-mesh, spin-polarised): 91 s on 16 vCPUs (Intel Xeon).", "r²SCAN+rVV10 single point (25 atoms, 4×4×4 k-mesh, spin-polarised): 63 s on 16 vCPUs (Intel Xeon).", "Together these used 41 vCPU-minutes."]}}